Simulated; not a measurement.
{"formula": "Rh4Zn3Ge", "space_group": "I4/mmm", "property": "optical response and colour of a metal", "method": {"name": "r²SCAN", "program": "dft", "known_error": "In our tests on 21 metals, its reflectance near 633 nm missed the measured one by 4 percentage points in the median, but by 19 to 28 in copper, TiN and AuAl₂, and in an earlier test by 38 in VN."}, "notes": ["The spectrum is that of independent particles, without local fields or spin–orbit coupling. The free electrons' damping isn't calculated, but taken as 0.1 eV. The transitions between bands are smeared by 0.1 eV, and their lifetimes, which would smooth peaks and dips, are left out.", "A reflectance is a flat surface's at normal incidence, and the colour is that of its mirror reflection in daylight. They and ε are means over polarisations. The film is free-standing and has that mean ε, and the sunlight is AM1.5G. The sphere is far smaller than the wavelength, and a value for a range is a mean over photon energy. The dip is the lowest clear local minimum from 390 to 750 nm, and its place is only rough.", "The lowest plasmon is taken as the first energy at which ε₁ rises through zero with an ε₂ under 2, or under 5 if that zero is sharp. The strongest peak of energy loss can lie far higher. Over 8 eV ε₁ often grazes zero, so the plasmon can be many eV wide, and another zero could have counted. Its energy hasn't been tested against measurement."], "structure": {"cell": {"a": 4.222, "c": 11.953}, "sites": [["Rh", "8g", 0, 0.5, 0.1219], ["Zn", "2a", 0, 0, 0], ["Zn", "4e", 0, 0, 0.2467], ["Ge", "2b", 0, 0, 0.5]], "relaxed_in": "r²SCAN", "starting_structure": "a calculated one from the Alexandria database"}, "values": {"unscreened_plasma_energy_of_free_electrons_eV": 5.82, "least_unscreened_plasma_energy_over_polarisations_eV": 5.74, "polarisation_of_plasmon_and_onset": "none, as they are those of the mean ε", "lowest_plasmon_eV": 19.12, "interband_onset_eV": null, "reflectance_percent": {"450 nm": 51, "550 nm": 52, "633 nm": 48, "650 nm": 48}, "permittivity_at_633_nm": {"ε1": 3.1, "ε2": 16}, "dip_in_reflectance": {"wavelength_nm": 620, "reflectance_percent": 48}, "interband_ε2": {"0.5 eV": 14, "0.75 eV": 14, "1 eV": 15, "1.25 eV": 16, "1.5 eV": 17, "2 eV": 16, "3 eV": 12, "5 eV": 4.7}, "colour_CIELAB": {"L*": 77, "a*": -4, "b*": 0, "C*": 4}, "sunlight_absorbed_by_an_opaque_piece_percent": 43, "daylight_through_a_10_nm_film_percent": 24, "width_of_hyperbolic_range_eV": 0.0, "absorption_of_a_small_sphere_in_water_um2_per_um3": {"400 to 700 nm": 16, "700 to 1350 nm": 7.6}, "mean_interband_ε2_from_800_to_2500_nm": 15}, "ground_state": {"method": "r²SCAN", "program": "dft", "energy_above_hull_meV_per_atom": 8, "magnetic_order": "none"}, "notes_on_the_results": {"notes": ["The free electrons' plasma energy is 5.82 eV (5.9 across c and 5.7 along c). The mean ε₁ first rises through zero at 1.45 eV, but with an ε₂ of 18 that is too damped to count as a plasmon. The lowest zero that is sharp, or has little loss, is the plasmon at 19.12 eV.", "Up to 8 eV, the mean ε₂ of the transitions between bands has a local peak of 19 at 2.3 eV. It is already over 1 at 0.3 eV, the lowest energy that is looked at, so no onset is given. A clear window, in which it stays under 1 just above the plasmon, is looked for only where the plasmon lies under 5 eV.", "Between 0.5 and 5 eV, a small sphere of it in water absorbs with its most prominent peak at 4.48 eV, where its cross-section for each volume is 59 μm² per μm³ and ε is −0.04 + 6.0i for the polarisation that absorbs most. The sphere's plasmon needs ε₁ near −3.5 and a small ε₂.", "From 7.72 eV to 7.94 eV, ε₁ is negative for one polarisation and positive for another, and that is the widest of several such stretches. But to count as hyperbolic it has to be larger in size than ε₂ in both, and no such range is 0.05 eV wide. Within that stretch it comes nearest at 7.80 eV, where ε is 0.86 + 7.5i across c and −0.42 + 7.3i along c.", "The remaining notes are on the crystal's structure and ground state.", "The crystal lies 8 meV per atom above another structure of this formula, one built by analogy with a form of Rh₄Zn₃In, in space group R-3m."]}, "run_times": {"this_property": ["r²SCAN single point with independent-particle optics (8 atoms, 576 k-points, 114 bands, k·p interpolation between the k-points): 80 s on 4 vCPUs (AMD EPYC)."]}}